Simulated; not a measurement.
{"series": "Ions by the loss of Br from SiBrX2, in the gas", "what_changes": "the ligand X", "about": "These values are gathered from the members' own records, and the series may have further members that aren't given here. A pair of members is compared in the methods that have both. The methods disagree on it if two put it in opposite orders, each by more than any stated margin, and it's otherwise too close to tell if one is within that margin. Signs are counted likewise. A percentage is null where the mean size is within the margin. Agreement between methods doesn't show that they're right.", "quantities": [{"quantity": "the threshold at 0 K of dissociative attachment, with the electron on what is lost, in eV", "methods_and_checks": ["A threshold is the least energy that an electron has to bring for the parts at rest, with no barrier or resonance calculated, and a negative one means that the step gives out energy. Single points in PySCF, in a triple-zeta basis with diffuse functions (quadruple zeta for CCSD(T)), on ωB97X-D3(BJ) structures, with a shared spin–orbit shift and, unless the value is vertical, zero-point energy. A member may never have been made. Each ion has the lowest form that any start reached. Other isomers weren't searched for, and may lie lower. Thresholds of attachment aren't checked against measurements."], "members": [{"member": "e⁻ + SiH2Br → SiH2 + Br⁻ (X = H)", "ωB97M-V": -0.39, "PBE0-D3(BJ)": -0.03, "r²SCAN-D4": 0.07, "B2GP-PLYP-D3(BJ)": -0.18, "CCSD(T)": -0.33}, {"member": "e⁻ + SiMe2Br → SiMe2 + Br⁻ (X = Me)", "ωB97M-V": -0.3, "PBE0-D3(BJ)": 0.05, "r²SCAN-D4": 0.13, "B2GP-PLYP-D3(BJ)": -0.09, "CCSD(T)": -0.24}, {"member": "e⁻ + SiF2Br → SiF2 + Br⁻ (X = F)", "ωB97M-V": -1.54, "PBE0-D3(BJ)": -1.14, "r²SCAN-D4": -1.01, "B2GP-PLYP-D3(BJ)": -1.3, "CCSD(T)": -1.41}, {"member": "e⁻ + SiCl2Br → SiCl2 + Br⁻ (X = Cl)", "ωB97M-V": -1.29, "PBE0-D3(BJ)": -0.93, "r²SCAN-D4": -0.85, "B2GP-PLYP-D3(BJ)": -1.07, "CCSD(T)": -1.2}, {"member": "e⁻ + SiBrI2 → SiI2 + Br⁻ (X = I)", "ωB97M-V": -1.11, "PBE0-D3(BJ)": -0.81, "r²SCAN-D4": -0.77, "B2GP-PLYP-D3(BJ)": -0.92, "CCSD(T)": -1.06}, {"member": "e⁻ + SiBr(NMe2)2 → Si(NMe2)2 + Br⁻ (X = NMe2, dimethylamido)", "ωB97M-V": -1.18, "PBE0-D3(BJ)": -0.85, "r²SCAN-D4": -0.8, "B2GP-PLYP-D3(BJ)": -0.99, "CCSD(T)": -1.11}, {"member": "e⁻ + SiBr(OMe)2 → Si(OMe)2 + Br⁻ (X = OMe, methoxo)", "ωB97M-V": -1.39, "PBE0-D3(BJ)": -1.03, "r²SCAN-D4": -0.94, "B2GP-PLYP-D3(BJ)": -1.17, "CCSD(T)": -1.29}], "agreement": {"margin": 0.05, "all methods": {"on_each_member's_sign": {"agree": 5, "disagree": 2}, "on_each_pair's_order": {"agree": 19, "disagree": 0, "too_close_to_tell": 2}}, "PBE0-D3(BJ) against ωB97M-V": {"on_each_member's_sign": {"agree": 5, "disagree": 0, "too_close_to_tell": 2}, "on_each_pair's_order": {"agree": 20, "disagree": 0, "too_close_to_tell": 1}, "mean_difference": 0.351, "mean_absolute_difference_as_percent_of_the_mean_size": 34.2, "mean_absolute_difference_in_changes_between_members_as_percent_of_their_mean_size": 6.3}, "r²SCAN-D4 against ωB97M-V": {"on_each_member's_sign": {"agree": 5, "disagree": 2}, "on_each_pair's_order": {"agree": 19, "disagree": 0, "too_close_to_tell": 2}, "mean_difference": 0.433, "mean_absolute_difference_as_percent_of_the_mean_size": 42.1, "mean_absolute_difference_in_changes_between_members_as_percent_of_their_mean_size": 12.7}, "B2GP-PLYP-D3(BJ) against ωB97M-V": {"on_each_member's_sign": {"agree": 7, "disagree": 0}, "on_each_pair's_order": {"agree": 21, "disagree": 0}, "mean_difference": 0.211, "mean_absolute_difference_as_percent_of_the_mean_size": 20.6, "mean_absolute_difference_in_changes_between_members_as_percent_of_their_mean_size": 3.7}, "CCSD(T) against ωB97M-V": {"on_each_member's_sign": {"agree": 7, "disagree": 0}, "on_each_pair's_order": {"agree": 20, "disagree": 0, "too_close_to_tell": 1}, "mean_difference": 0.08, "mean_absolute_difference_as_percent_of_the_mean_size": 7.8, "mean_absolute_difference_in_changes_between_members_as_percent_of_their_mean_size": 5.9}}}, {"quantity": "the threshold at 0 K of dissociative ionisation, in eV", "methods_and_checks": ["A threshold is the least energy that an electron has to bring for the parts at rest, with no barrier or resonance calculated, and a negative one means that the step gives out energy. Single points in PySCF, in a triple-zeta basis with diffuse functions (quadruple zeta for CCSD(T)), on ωB97X-D3(BJ) structures, with a shared spin–orbit shift and, unless the value is vertical, zero-point energy. A member may never have been made. Each ion has the lowest form that any start reached. Other isomers weren't searched for, and may lie lower. The check that follows covers only the members that are marked as within it. On 16 measured thresholds of dissociative ionisation (of halomethanes, three hydrides and three carbonyls), ωB97M-V is off by a mean of 0.25 eV (2.1%), which passes the limit of 3% that was set beforehand, as do its trends."], "members": [{"member": "e⁻ + SiH2Br → SiH2⁺ + Br + 2 e⁻ (X = H)", "ωB97M-V": 11.89, "PBE0-D3(BJ)": 12.16, "r²SCAN-D4": 12.27, "B2GP-PLYP-D3(BJ)": 11.95, "CCSD(T)": 12.03}, {"member": "e⁻ + SiMe2Br → SiMe2⁺ + Br + 2 e⁻ (X = Me)", "ωB97M-V": 10.67, "PBE0-D3(BJ)": 10.88, "r²SCAN-D4": 10.93, "B2GP-PLYP-D3(BJ)": 10.78, "CCSD(T)": 10.87}, {"member": "e⁻ + SiF2Br → SiF2⁺ + Br + 2 e⁻ (X = F)", "ωB97M-V": 12.48, "PBE0-D3(BJ)": 12.73, "r²SCAN-D4": 12.76, "B2GP-PLYP-D3(BJ)": 12.57, "CCSD(T)": 12.62}, {"member": "e⁻ + SiCl2Br → SiCl2⁺ + Br + 2 e⁻ (X = Cl)", "ωB97M-V": 11.56, "PBE0-D3(BJ)": 11.79, "r²SCAN-D4": 11.81, "B2GP-PLYP-D3(BJ)": 11.67, "CCSD(T)": 11.69}, {"member": "e⁻ + SiBrI2 → SiI2⁺ + Br + 2 e⁻ (X = I)", "ωB97M-V": 10.88, "PBE0-D3(BJ)": 11.02, "r²SCAN-D4": 11.02, "B2GP-PLYP-D3(BJ)": 10.89, "CCSD(T)": 10.88}, {"member": "e⁻ + SiBr(NMe2)2 → Si(NMe2)2⁺ + Br + 2 e⁻ (X = NMe2, dimethylamido)", "ωB97M-V": 9.61, "PBE0-D3(BJ)": 9.75, "r²SCAN-D4": 9.76, "B2GP-PLYP-D3(BJ)": 9.62, "CCSD(T)": 9.67}, {"member": "e⁻ + SiBr(OMe)2 → Si(OMe)2⁺ + Br + 2 e⁻ (X = OMe, methoxo)", "ωB97M-V": 10.45, "PBE0-D3(BJ)": 10.66, "r²SCAN-D4": 10.66, "B2GP-PLYP-D3(BJ)": 10.49, "CCSD(T)": 10.57}], "agreement": {"margin": 0.05, "all methods": {"on_each_member's_sign": {"agree": 7, "disagree": 0}, "on_each_pair's_order": {"agree": 20, "disagree": 0, "too_close_to_tell": 1}}, "PBE0-D3(BJ) against ωB97M-V": {"on_each_member's_sign": {"agree": 7, "disagree": 0}, "on_each_pair's_order": {"agree": 21, "disagree": 0}, "mean_difference": 0.207, "mean_absolute_difference_as_percent_of_the_mean_size": 1.9, "mean_absolute_difference_in_changes_between_members_as_percent_of_their_mean_size": 5.1}, "r²SCAN-D4 against ωB97M-V": {"on_each_member's_sign": {"agree": 7, "disagree": 0}, "on_each_pair's_order": {"agree": 21, "disagree": 0}, "mean_difference": 0.239, "mean_absolute_difference_as_percent_of_the_mean_size": 2.2, "mean_absolute_difference_in_changes_between_members_as_percent_of_their_mean_size": 8.3}, "B2GP-PLYP-D3(BJ) against ωB97M-V": {"on_each_member's_sign": {"agree": 7, "disagree": 0}, "on_each_pair's_order": {"agree": 21, "disagree": 0}, "mean_difference": 0.0614, "mean_absolute_difference_as_percent_of_the_mean_size": 0.6, "mean_absolute_difference_in_changes_between_members_as_percent_of_their_mean_size": 4.4}, "CCSD(T) against ωB97M-V": {"on_each_member's_sign": {"agree": 7, "disagree": 0}, "on_each_pair's_order": {"agree": 20, "disagree": 0, "too_close_to_tell": 1}, "mean_difference": 0.113, "mean_absolute_difference_as_percent_of_the_mean_size": 1.0, "mean_absolute_difference_in_changes_between_members_as_percent_of_their_mean_size": 6.3}}}, {"quantity": "the threshold at 0 K of dissociative attachment, with the electron on what remains, in eV", "methods_and_checks": ["A threshold is the least energy that an electron has to bring for the parts at rest, with no barrier or resonance calculated, and a negative one means that the step gives out energy. Single points in PySCF, in a triple-zeta basis with diffuse functions (quadruple zeta for CCSD(T)), on ωB97X-D3(BJ) structures, with a shared spin–orbit shift and, unless the value is vertical, zero-point energy. A member may never have been made. Each ion has the lowest form that any start reached. Other isomers weren't searched for, and may lie lower. Thresholds of attachment aren't checked against measurements."], "members": [{"member": "e⁻ + SiH2Br → SiH2⁻ + Br (X = H)", "ωB97M-V": 1.86, "PBE0-D3(BJ)": 1.99, "r²SCAN-D4": 2.02, "B2GP-PLYP-D3(BJ)": 2.02, "CCSD(T)": 1.86}, {"member": "e⁻ + SiMe2Br → SiMe2⁻ + Br (X = Me)", "ωB97M-V": 2.6, "PBE0-D3(BJ)": 2.76, "r²SCAN-D4": 2.79, "B2GP-PLYP-D3(BJ)": 2.73, "CCSD(T)": 2.57}, {"member": "e⁻ + SiF2Br → SiF2⁻ + Br (X = F)", "ωB97M-V": 1.49, "PBE0-D3(BJ)": 1.67, "r²SCAN-D4": 1.82, "B2GP-PLYP-D3(BJ)": 1.67, "CCSD(T)": 1.6}, {"member": "e⁻ + SiCl2Br → SiCl2⁻ + Br (X = Cl)", "ωB97M-V": 0.86, "PBE0-D3(BJ)": 1.03, "r²SCAN-D4": 1.13, "B2GP-PLYP-D3(BJ)": 1.0, "CCSD(T)": 0.9}, {"member": "e⁻ + SiBrI2 → SiI2⁻ + Br (X = I)", "ωB97M-V": 0.41, "PBE0-D3(BJ)": 0.59, "r²SCAN-D4": 0.65, "B2GP-PLYP-D3(BJ)": 0.57, "CCSD(T)": 0.41}], "agreement": {"margin": 0.05, "all methods": {"on_each_member's_sign": {"agree": 5, "disagree": 0}, "on_each_pair's_order": {"agree": 10, "disagree": 0}}, "PBE0-D3(BJ) against ωB97M-V": {"on_each_member's_sign": {"agree": 5, "disagree": 0}, "on_each_pair's_order": {"agree": 10, "disagree": 0}, "mean_difference": 0.164, "mean_absolute_difference_as_percent_of_the_mean_size": 11.4, "mean_absolute_difference_in_changes_between_members_as_percent_of_their_mean_size": 2.2}, "r²SCAN-D4 against ωB97M-V": {"on_each_member's_sign": {"agree": 5, "disagree": 0}, "on_each_pair's_order": {"agree": 10, "disagree": 0}, "mean_difference": 0.238, "mean_absolute_difference_as_percent_of_the_mean_size": 16.5, "mean_absolute_difference_in_changes_between_members_as_percent_of_their_mean_size": 7.8}, "B2GP-PLYP-D3(BJ) against ωB97M-V": {"on_each_member's_sign": {"agree": 5, "disagree": 0}, "on_each_pair's_order": {"agree": 10, "disagree": 0}, "mean_difference": 0.154, "mean_absolute_difference_as_percent_of_the_mean_size": 10.7, "mean_absolute_difference_in_changes_between_members_as_percent_of_their_mean_size": 2.2}, "CCSD(T) against ωB97M-V": {"on_each_member's_sign": {"agree": 5, "disagree": 0}, "on_each_pair's_order": {"agree": 10, "disagree": 0}, "mean_difference": 0.024, "mean_absolute_difference_as_percent_of_the_mean_size": 2.5, "mean_absolute_difference_in_changes_between_members_as_percent_of_their_mean_size": 5.9}}}]}